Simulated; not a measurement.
{"formula": "SnTa2O6", "space_group": "C2/c", "property": "point defect", "of": {"defect": "O vacancy", "site": ["O", "8f", 0.073, 0.08, 0.5945]}, "method": {"name": "HSE06 supercell at one k-point, with the atoms held where r²SCAN left them after a search in PBEsol, and corrected for its size", "program": "VASP 6.6.1, with our DFT code for the band gap and the permittivities, and pydefect 0.10.1 for the correction", "known_error": "Seven anion vacancies' levels were 0.5 eV from measured ones on average."}, "notes": ["Charges from +2 to 0 were calculated, in a supercell of 72 atoms whose images lie 10.4 Å apart. There, at one mean-value k-point, away from Γ, VASP relaxed nine defect structures with PBEsol, and then, with r²SCAN, the best at each charge that the defect held. A relaxation stops, often at its first step in the second functional, once it is predicted to gain under 4 meV more in the first or 8 meV in the second, and that gain is counted. One that runs out of steps may have up to 50 meV left. The size correction (after Kumagai and Oba) uses a static permittivity of 21 to 123 by axis. Of three sites it is on the one that is lowest at a charge of +2, by 0.26 and 0.76 eV in PBEsol. Its other charges were started only there, and on another site its levels may differ.", "The remaining notes are on the crystal's structure and ground state.", "The gap in r²SCAN is typically 20 to 30% too narrow, by our tests."], "caution": "Some of these results are doubtful; see the notes after them.", "structure": {"cell": {"a": 17.264, "b": 4.87, "c": 5.556, "beta": 91.38}, "sites": [["Sn", "4e", 0, 0.2289, 0.25], ["Ta", "8f", 0.1699, 0.2434, 0.6635], ["O", "8f", 0.073, 0.08, 0.5945], ["O", "8f", 0.1442, 0.4594, 0.928], ["O", "8f", 0.2188, 0.062, 0.3515]], "relaxed_in": "r²SCAN", "starting_structure": "a calculated one from the Materials Project"}, "values": {"host_band_gap_eV": 3.03, "stable_charges": [2, 1, 0], "further_charges_may_be_stable": true, "transition_levels": [{"charges": "+2/+1", "above_valence_band_eV": 1.88, "below_conduction_band_eV": 1.15}, {"charges": "+1/0", "above_valence_band_eV": 1.9, "below_conduction_band_eV": 1.13}]}, "ground_state": {"method": "r²SCAN", "program": "our DFT code", "energy_above_hull_meV_per_atom": 0, "magnetic_order": "none"}, "notes_on_the_results": {"notes": ["VASP then ran HSE06 on three of the defect's structures and on the perfect cell, with the atoms held. Those are the states that were stable in r²SCAN or might become so, and the hybrid hasn't tested any other charge. The valence-band top is the perfect cell's highest level, moved by r²SCAN's step from its k-point to the true top, and the gap of 3.0 eV is HSE06's by our DFT code. These values leave out spin–orbit coupling, which narrows the ground state's gap by 0.05 eV.", "As the Fermi level rises through the gap, the defect's charge goes from +2 to +1, then 0. (+2/+1) lies 1.88 eV above the valence-band top and 1.15 eV below the conduction-band bottom. (+1/0) lies 1.90 eV above the valence-band top and 1.13 eV below the conduction-band bottom. No negative state was found to be stable in the gap.", "Counting from the valence-band top, the study from r²SCAN's energies, in the same gap, has (+2/+1) at 1.76 eV; (+1/0) at 1.85 eV.", "At a charge of +2, its nearest Ta (at first 1.88 Å away) moves about 0.4 Å outwards, and its nearest Sn (at first 2.16 Å away) moves about 0.5 Å outwards. At a charge of +1, with one unpaired electron and 64% of the atoms' spin on one Sn and one Ta, its nearest Ta (at first 1.88 Å away) moves about 0.25 Å outwards, and its nearest Sn (at first 2.16 Å away) moves about 0.4 Å inwards. At a charge of 0, its nearest Ta (at first 1.88 Å away) moves about 0.1 Å outwards, and its nearest Sn (at first 2.16 Å away) moves about 0.45 Å inwards.", "No run was made at a negative charge, since the search stops where PBEsol shows no level of the defect's own for more electrons, so such a state isn't ruled out.", "The charge +1 is stable by only 0.01 eV, which is within this method's error, so it may not be stable at all. In such a compound of Ta, HSE06's gap may be too wide as well as too narrow, and the levels' depths err with it.", "The remaining notes are on the crystal's structure and ground state.", "The crystal's relaxation began in space group Cc with 18 atoms in the primitive cell, and ended within 0.03 Å of the higher symmetry of space group C2/c."]}, "run_times": {"this_property": ["Our DFT code, r²SCAN single point (18 atoms, 36 k-points): 8 s on 4 vCPUs (AMD EPYC).", "Our DFT code, HSE06 single point with band energies (18 atoms, 36 k-points, bands at 3 k-points): 67 s on 16 vCPUs (AMD EPYC).", "Our DFT code, r²SCAN single point with band energies (18 atoms, 100 k-points, bands at 4 k-points): 13 s on 4 vCPUs (AMD EPYC).", "Our DFT code, r²SCAN DFPT Γ-point phonons, permittivity and Born charges with their ground state (18 atoms, 72 k-points, further k-points of its own for the field's response): 49 s on 16 vCPUs (AMD EPYC).", "pydefect, finite-size charge corrections, 10 runs: 2 to 3 s each on 4 vCPUs (AMD EPYC), summing to 29 s.", "Its runs, timed or not, include those on the perfect crystal, and the semilocal search for the defect's structures."]}}